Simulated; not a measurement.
{"formula": "Sc2V3Si4", "space_group": "P4_12_12", "property": "surface energy and work function", "of": {"face": "(0 0 1)", "terminations": ["V, with Sc at 0.37 Å beneath it as cut", "Sc, with 2 Si at 0.45 Å beneath it as cut"]}, "method": {"name": "r²SCAN on a slab", "program": "dft", "known_error": "In our r²SCAN tests on four faces of Fe and Ni, work functions were 0.25 to 1.0 eV too low, and Fe's mean surface energy matched measurement; other magnets' are untested."}, "notes": ["The slab was started in the crystal's magnetic order, and no other was tried at the face.", "The surface stress is rough: in our test on one face of a metal, it went from 0.8 to 1.9 N/m with the mesh and the thickness.", "The slab's two sides differ, so its energy and stress are their means, and any pair of numbers is in the order of the terminations.", "The slab is bare and stoichiometric. A learned potential (PET-OMat) chose its cut and starting positions, from which r²SCAN relaxed it, with its middle held. A reconstruction may have been missed, and no other thickness was tried."], "caution": "The crystal's structure or ground state is in some doubt; see the notes after the results.", "values": {"mean_surface_energy_J_per_m2": 2.3, "work_function_eV": [3.57, 3.9], "mean_tensile_surface_stress_averaged_over_directions_N_per_m": 1.1, "outer_atoms_move_out_from_slab_middle_A": [{"V": -0.14}, {"Sc": -0.06}]}, "structure": {"cell": {"a": 6.605, "c": 12.228}, "sites": [["Sc", "8b", 0.0021, 0.3376, 0.2196], ["V", "4a", 0.1689, 0.1689, 0], ["V", "8b", 0.0084, 0.8433, 0.1236], ["Si", "8b", 0.0408, 0.294, 0.8141], ["Si", "8b", 0.1297, 0.7965, 0.9303]], "relaxed_in": "r²SCAN", "starting_structure": "a calculated one from the Materials Project", "slab": {"atoms": 36, "thickness_A": 12.2, "surface_cell": {"a": 6.6, "b": 6.6, "gamma": 90.0}}}, "ground_state": {"method": "r²SCAN", "program": "dft", "energy_above_hull_meV_per_atom": 0, "magnetic_order": "ferrimagnetic", "kind_of_order_is_decided_in_this_method": false}, "notes_on_the_results": {"notes": ["The cut breaks 16.0 V–Si (2.51 to 2.62 Å), 13.8 Sc–Si (2.71 to 2.86 Å), 13.8 Sc–V (3.11 to 3.17 Å), 6.9 Sc–Sc (3.26 to 3.41 Å), 4.6 Si–Si (2.40 Å) and 4.6 V–V (2.83 to 2.87 Å) bonds per nm², for the two new faces together.", "Another cut of this face gives 2.29 J/m².", "The remaining notes are on the crystal's structure and ground state.", "The magnetic order is undecided, since the lowest states are too close to rank with confidence. DFT often gives a metal weak moments that the real one lacks, so this one's may not be real."]}, "run_times": {"this_property": ["The learned potential PET-OMat, first guess at the structure, which DFT may not use (36 atoms): 11 s on 4 vCPUs (AMD EPYC).", "The learned potential PET-OMat, screening and relaxations of candidate slabs, 4 runs: from 59 s (at most 96 atoms, 1 face) to 3.1 min (at most 163 atoms, 9 faces) on 16 vCPUs (AMD EPYC), summing to 8.7 min.", "r²SCAN relaxation in a fixed cell, 4 runs (spin-polarised, cell with vacuum): from 2.6 min (36 atoms, 36 k-points, 5 steps) to 6.2 min (108 atoms, 12 k-points, 5 steps) on 16 vCPUs (AMD EPYC), summing to 18 min.", "r²SCAN single point, 8 runs (spin-polarised): from 2.1 min (36 atoms, 486 k-points) to 11 min (108 atoms, 30 k-points, cell with vacuum) on 16 vCPUs (AMD EPYC), summing to 41 min.", "Together these used 18 vCPU-hours.", "These runs were for 4 cuts of its faces together."]}}